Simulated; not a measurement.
{"property": "capture of carriers at a defect's level", "host": "β-Si₃N₄", "formula": "Si3N4", "space_group": "P6_3/m", "defect": "N on a site of Si", "symbol": "N_Si", "level": "(0/-1)", "method": "Every value is calculated by DFT, and not measured, in our plane-wave PAW DFT code. Each is under its method's name: the screened hybrid HSE06; DD-r²SCAN, which is r²SCAN with a share of 1/ε∞ = 0.248 of unscreened exact exchange; the middle-range hybrid HISS; or plain r²SCAN, whose gap is too narrow. The cell has 168 sites, on r²SCAN's lattice, with one mean-value k-point and smooth cutoffs centred on 480 eV (HSE06 and HISS) and 510 eV (DD-r²SCAN and r²SCAN). Each charge's start came from a search of many sites, shapes and spins in r²SCAN and HSE06. HSE06 relaxed those starts. To find two states that a downhill path joins, one charge's structure is then given the other charge and relaxed. Each method relaxed both states at those spins, and followed each along the line through the minima, with closed shells kept unpolarised. Lower electronic states were searched for at both minima's structures, and not at the other points. The points take a looser SCF tolerance than the default, which moved a test's energy by under 0.2 meV. Where the carrier leaves its orbital on the defect, the difference of the two curves is extended as a straight line. Levels have Kumagai and Oba's correction (Phys. Rev. B 89, 195205), and count from that method's own band edges. The ions beyond the cell are added, as a second vibration that a point charge displaces, to the relaxation energies, Huang–Rhys factors, light, barriers and cross-sections. Cross-sections follow Alkauskas, Yan and Van de Walle (Phys. Rev. B 90, 075202), on each method's anharmonic curves. All take HSE06's electron–phonon coupling with the bands within 26 meV of the edge, uncorrected for the cell's charge, and a point charge's Sommerfeld factor at HSE06's harmonic mean mass. That analysis is by our own code. There is no spin–orbit coupling, dispersion term, vibrational entropy or narrowing of the gap by vibrations.", "lab_check": {"result": "This kind missed most of the marks that were set before it was compared with measurements. Only its levels passed. The figures are HSE06's, mostly for Si, Ge and GaN, and no gate oxide or silicon nitride was checked.", "levels": "Passed in HSE06 and DD-r²SCAN, and missed in the other two. 55 of 57 were found, and missed by 0.13 eV on average (10% of the gap), and by up to 0.67. DD-r²SCAN's missed by 0.13, HISS's by 0.18 and r²SCAN's by 0.28. Differences within a host missed by 0.14 eV, which is 90% of their mean size, though those over 0.2 eV had the right sign in 93% of pairs. The only three in oxides (Ga₂O₃ and ZnO) were all about 0.4 eV too shallow (34 to 71% of their depth). HSE06's gaps of GaN and AlN are 8% too narrow, and the other hybrids' 5 to 16% too wide. Oxides' gaps may be further off.", "relaxation_energies": "Missed. 20 were too large by 0.17 eV on average (53% of the measured mean), as an offset and not a factor, and the other hybrids' were larger still. In GaN about 0.07 eV of that comes from how the measured ones are defined. Changes within a host were good to 28%, and those over 0.1 eV had the right sign in 96% of pairs. Ten phonon energies were 37% too low, largely as they leave out the ions beyond the cell.", "light": "Missed. All 16 energies were too low, by 0.45 eV on average (17%; DD-r²SCAN's missed by 12% and HISS's by 11%) and by up to 1.3 in ZnO, though changes over 0.2 eV within a host all had the right sign. Ten widths in GaN were within 11% on average, but their order was unreliable.", "cross_sections": "Missed badly. 30 of 44 got a value. The 16 that release under three times their relaxation energy were off by a median factor of 10, and by up to 10⁵. The other 14 were off by a median factor of about 6,000, and by up to 10¹⁰ or more, nearly all too low, as were all 7 at attractive centres.", "barriers": "Missed. The cross-sections' own had a value for only 11, which missed by 0.02 eV on average, or as much as their size. Of the 16 classical barriers on the curves, 8 were under 0.1 eV, and the rest were 0.12 to 2.3 eV. So a high barrier or a small cross-section here doesn't show that the real capture is slow."}, "known_error": "A random sample, of 69 levels of 25 defects, was repeated in HSE06 in a cell about twice as large, at one k-point. In gaps over 2 eV the levels moved by 0.3% of the gap on average, the relaxation energies by 1.5% of their mean and the barriers by 5% of theirs. In narrower gaps those were 1.3%, 7% and 27%, the last mostly in a few cases. Cross-sections typically moved under twofold, but at worst by over 10⁵ (in Ge). By the later, fuller set of those repeats, about one in nine distances between the minima, and one in seven Huang–Rhys factors, moved by 10% or more. Searching 26 crossings in all coordinates changed their barriers by about 20% of their mean, and lowered 5 by over 0.1 eV. In a small cell, VASP's HSE06 repeated 172 sums of the two relaxation energies to 0.3% of their mean in the wider gaps, and to 0.5% in the narrower. In one more it ended in another electronic state, and was 55% higher. A barrier that rests on an extended curve is rough. Searching 47 defects again, with three times the random moves, found a state that was over 0.1 eV lower at 5 of their 154 stable charges (3%), all in oxides.", "definitions": "Q is the mass-weighted distance along the straight line from the higher charge's minimum (x = 0) to the lower's (x = 1). A charge's relaxation energy is its energy at the other's structure above its own minimum. Its phonon energy is from the cell's curvature along Q about that minimum, and its Huang–Rhys factor counts the phonons in its relaxation. A barrier on the curves is the least classical energy at which the two states meet, with the carrier at its band's edge. Tunnelling or a crossing off the line can make a real activation energy far lower, and a repulsive centre's field adds to it. Marcus's is (released − λ)²/4λ, for the mean relaxation energy λ, where the two are within twofold. A capture is inverted if it releases more than the final charge's relaxation energy. Light's energies are vertical ones, between the level and that band's edge. They're given where they lie in the gap and both charges keep the carrier on the defect, and don't show that it glows. A width is at half height, for a Gaussian. It takes one vibration along the line for all those in the cell, and so is narrower than they would give wherever soft and stiff ones both take part. A cross-section is for direct capture by many phonons alone, into one final structure, and is the coefficient over √(3kT/m), with the density-of-states mass. It leaves out capture through excited or hydrogen-like states, other vibrations, Auger capture and light, so a real one can be far larger. The carrier is taken to be in its band, though many oxides trap holes by themselves. A host's atom between the sites, with an empty site beside it, has sometimes just swung aside by about 1 Å, with its bonds whole. A small v is a vacancy.", "notes_with_values_in_HSE06_unless_they_name_another_method": ["Some of these results are doubtful; see the notes after them."], "band_gap_eV": {"HSE06": 5.77, "DD-r²SCAN": 6.95, "HISS": 6.62, "r²SCAN": 4.99}, "level_above_valence_band_eV": {"HSE06": 1.69, "DD-r²SCAN": 2.33, "HISS": 2.24, "r²SCAN": 1.13}, "distance_between_the_minima_u½Å": {"HSE06": 0.98, "DD-r²SCAN": 0.99, "HISS": 1.0, "r²SCAN": 0.93}, "longest_move_of_an_atom_Å": {"HSE06": 0.1, "DD-r²SCAN": 0.1, "HISS": 0.11, "r²SCAN": 0.09}, "part_of_each_relaxation_energy_from_ions_beyond_the_cell_eV": 0.21, "states": [{"charge": 0, "net_spin_μB": 1, "structure_in_HSE06": "One N lies between the sites, with 2 N at 1.30 to 1.34 Å. A 4-fold site of Si is empty, 1.23 Å from the N.", "relaxation_energy_eV": {"HSE06": 0.82, "DD-r²SCAN": 0.92, "HISS": 0.97, "r²SCAN": 0.67}, "phonon_energy_meV": {"HSE06": 73, "DD-r²SCAN": 76, "HISS": 78, "r²SCAN": 70}, "Huang_Rhys_factor": {"HSE06": 10.0, "DD-r²SCAN": 11.0, "HISS": 11.0, "r²SCAN": 8.3}}, {"charge": -1, "net_spin_μB": 0, "structure_in_HSE06": "One N lies between the sites, with 2 N at 1.30 to 1.34 Å. A 4-fold site of Si is empty, 1.23 Å from the N.", "relaxation_energy_eV": {"HSE06": 0.91, "DD-r²SCAN": 0.98, "HISS": 1.02, "r²SCAN": 0.82}, "phonon_energy_meV": {"HSE06": 82, "DD-r²SCAN": 85, "HISS": 87, "r²SCAN": 80}, "Huang_Rhys_factor": {"HSE06": 10.0, "DD-r²SCAN": 11.0, "HISS": 11.0, "r²SCAN": 9.2}}], "electron_capture": {"reaction": "N_Si(0) + e⁻ → N_Si(-1)", "centre": "neutral", "energy_released_eV": {"HSE06": 4.08, "DD-r²SCAN": 4.62, "HISS": 4.38, "r²SCAN": 3.86}, "barrier_on_the_curves_eV": {"HSE06": "over 2.5", "DD-r²SCAN": "over 2.5", "HISS": "over 2.5", "r²SCAN": "over 2.5"}, "Marcus's_barrier_eV": {"HSE06": "over 2.5", "DD-r²SCAN": "over 2.5", "HISS": "over 2.5", "r²SCAN": "over 2.5"}, "emitted_light_eV": {"HSE06": 3.17, "DD-r²SCAN": 3.64, "HISS": 3.36, "r²SCAN": 3.04}, "its_width_at_0_K_eV": {"HSE06": 0.67, "DD-r²SCAN": 0.7, "HISS": 0.72, "r²SCAN": 0.64}, "absorbed_light_that_frees_the_carrier_eV": {"HSE06": 4.9, "DD-r²SCAN": 5.54, "HISS": 5.35, "r²SCAN": 4.53}, "doubts_on_the_cross_section": "In HSE06 the capture releases over three times its relaxation energy, where one vibration gives far too little, and other routes usually take over.", "direct_multiphonon_cross_section_at_300_K_cm²": {"HSE06": "under 1e-24", "DD-r²SCAN": "under 1e-24", "HISS": "under 1e-24", "r²SCAN": "under 1e-24"}, "in_HSE06": {"coupling_eV_per_u½Å": 0.0017, "coupling_taken_at": "N_Si(-1)", "Sommerfeld_factor_at_300_K": 1.0}}, "hole_capture": {"reaction": "N_Si(-1) + h⁺ → N_Si(0)", "centre": "attractive", "energy_released_eV": {"HSE06": 1.69, "DD-r²SCAN": 2.33, "HISS": 2.24, "r²SCAN": 1.13}, "barrier_rests_on_an_extended_curve_in": "HSE06, DD-r²SCAN, HISS and r²SCAN", "Marcus's_barrier_eV": {"HSE06": 0.19, "DD-r²SCAN": 0.5, "HISS": 0.39, "r²SCAN": 0.05}, "emitted_light_eV": {"HSE06": 0.87, "DD-r²SCAN": 1.41, "HISS": 1.28, "r²SCAN": 0.45}, "its_width_at_0_K_eV": {"HSE06": 0.59, "DD-r²SCAN": 0.66, "HISS": 0.69}, "absorbed_light_that_frees_the_carrier_eV": {"HSE06": 2.6, "DD-r²SCAN": 3.31, "HISS": 3.26, "r²SCAN": 1.95}, "doubts_on_the_cross_section": "An attractive centre often captures much faster through its hydrogen-like states.", "direct_multiphonon_cross_section_at_300_K_cm²": {"HSE06": 3e-15, "DD-r²SCAN": 5.9e-17, "HISS": 3e-16, "r²SCAN": 3.5e-14}, "its_range_among_the_hybrids_in_decades": 1.7, "in_HSE06": {"coupling_eV_per_u½Å": 0.058, "coupling_taken_at": "N_Si(0)", "Sommerfeld_factor_at_300_K": 21.0, "coefficient_at_300_K_cm³_per_s": 3.5e-08, "cross_section_cm²": {"150 K": 5.4e-15, "450 K": 2.7e-15}, "its_activation_energy_near_300_K_eV": -0.01}}, "agreement_between_methods": {"the_level_lies": {"in the gap's lower half": "HSE06, DD-r²SCAN, HISS and r²SCAN"}, "the_lower_barrier_on_the_curves_is": {"the hole's": "HSE06, DD-r²SCAN, HISS and r²SCAN"}, "the_electron's_capture_is": {"inverted": "HSE06, DD-r²SCAN, HISS and r²SCAN"}, "the_hole's_capture_is": {"inverted": "HSE06, DD-r²SCAN, HISS and r²SCAN"}, "range_of_λ_among_the_hybrids_as_percent_of_its_mean": 14}, "atoms_in_HSE06": {"orbital_that_takes_the_carrier": "By Löwdin's projections at x = 0.5 and one k-point, which can make like atoms differ, it has 68% on N4 (mostly p), and 3% on the half of the atoms that is furthest from the defect.", "bonds_and_near_distances_that_change_most_Å_from_0_to_-1": ["Si2–N4 1.717 → 1.620", "Si1–N4 1.721 → 1.624", "Si2–N10 1.731 → 1.768", "Si1–N9 1.734 → 1.770", "Si2–N7 1.727 → 1.764", "Si1–N8 1.745 → 1.781"], "columns": "atom | place at x = 0, in Å from the defect's middle | move to x = 1, in Å | moments at x = 0 and 1, in μB | Bader charges likewise", "nearest_atoms": ["N1 | -0.55 0.22 0.17 | 0.00 0.00 0.00 | 0.00 0.00 | 0.08 0.08", "N2 | 0.10 0.63 1.22 | 0.01 -0.01 0.00 | 0.00 0.00 | -1.24 -1.24", "N3 | -0.89 -1.06 0.01 | 0.00 0.00 0.00 | 0.00 0.00 | -1.35 -1.35", "N4 | 2.00 -1.32 -0.10 | 0.00 0.00 -0.01 | 0.68 0.00 | -1.68 -2.29", "N5 | 0.71 0.85 -1.76 | -0.02 0.01 -0.02 | 0.02 0.00 | -2.21 -2.23", "Si1 | 3.54 -0.56 -0.18 | -0.08 -0.05 0.01 | 0.05 0.00 | 3.19 3.18", "Si2 | 1.75 -3.02 -0.16 | 0.00 0.10 0.01 | 0.05 0.00 | 3.19 3.18", "N6 | 1.92 -1.27 2.66 | 0.00 0.00 0.09 | 0.05 0.00 | -2.36 -2.39", "N7 | 0.92 -3.46 -1.61 | 0.00 -0.01 0.00 | 0.01 0.00 | -2.39 -2.40", "N8 | 4.37 -1.02 1.29 | 0.02 0.02 0.01 | 0.02 0.00 | -2.38 -2.39", "N9 | 4.38 -1.02 -1.63 | 0.00 0.01 0.00 | 0.01 0.00 | -2.39 -2.40", "N10 | 3.31 -3.77 -0.16 | -0.01 -0.01 0.00 | 0.00 0.00 | -2.40 -2.40"]}, "curves_in_HSE06": {"columns": "x | Q in u½Å | the cell's energy in eV above its own minimum, of N_Si(0) | of N_Si(-1). Brackets mark a point that the curve leaves out, as one charge's electrons are changing their state there or before it, and a dash one that wasn't obtained.", "points": ["-2.19 | -2.14 | 2.582 | 5.779", "-1.57 | -1.54 | 1.386 | 4.049", "-1.01 | -0.99 | 0.589 | 2.615", "-0.48 | -0.47 | 0.135 | 1.482", "0.00 | 0.00 | 0.000 | 0.709", "0.25 | 0.25 | 0.038 | 0.407", "0.50 | 0.49 | 0.154 | 0.185", "0.75 | 0.74 | 0.347 | 0.047", "1.00 | 0.98 | 0.610 | 0.000", "1.43 | 1.40 | (1.056) | 0.151", "1.86 | 1.82 | – | 0.615", "2.27 | 2.23 | – | 1.416", "2.70 | 2.64 | – | 2.620"]}, "host_crystal": {"primitive_cell_Å": ["0.0000 0.0000 -2.9061", "3.8027 -6.5865 0.0000", "-7.6055 0.0000 0.0000"], "supercell_matrix": [[0, 2, 1], [0, 1, -1], [-4, -1, 0]], "nearest_image_Å": 13.2, "means_over_directions_in_r²SCAN": {"optical_permittivity": 4.02, "static_permittivity": 7.75, "mean_longitudinal_optical_phonon_meV": 130}, "masses_of_one_band_and_valley_in_HSE06": {"electron": {"density_of_states": 0.71, "harmonic_mean": 0.47}, "hole": {"density_of_states": 1.0, "harmonic_mean": 0.96}}}, "notes_on_the_results": {"notes_with_values_in_HSE06_unless_they_name_another_method": ["This N_Si(0) lies 0.56 eV above the lowest that was found at that charge, and so is metastable. The level between the two charges' lowest states is at 2.24 eV from the valence band's edge."]}, "run_times": ["HSE06 relaxation and search for lower electronic states in our DFT code, 4 runs (168 atoms): 17 to 26 s each on one H200.", "HSE06 in our DFT code: both charges' relaxations, the points of both curves, and the searches for lower electronic states (168 atoms): 161 s on one H200.", "HSE06 relaxation of the perfect supercell, and band edges in the primitive cell, in our DFT code (168 atoms): 27 s on one H200.", "HSE06 electron–phonon couplings with the band edges in our DFT code (168 atoms): 81 s on one H200.", "DD-r²SCAN in our DFT code: both charges' relaxations, the points of both curves, and the searches for lower electronic states (168 atoms): 173 s on one H200.", "DD-r²SCAN relaxation of the perfect supercell, and band edges in the primitive cell, in our DFT code (168 atoms): 17 s on one H200.", "HISS in our DFT code: both charges' relaxations, the points of both curves, and the searches for lower electronic states (168 atoms): 174 s on one H200.", "HISS relaxation of the perfect supercell, and band edges in the primitive cell, in our DFT code (168 atoms): 37 s on one H200.", "r²SCAN in our DFT code: both charges' relaxations, the points of both curves, and the searches for lower electronic states (168 atoms): 339 s on 32 vCPUs (AMD EPYC).", "r²SCAN relaxation of the perfect supercell, and band edges in the primitive cell, in our DFT code (168 atoms): 12 s on 32 vCPUs (AMD EPYC)."]}